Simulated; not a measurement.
{"material": "amorphous Si₀.₈Al₀.₂O₁.₉ on 4H-SiC", "family": "amorphous insulators on GaN and silicon carbide", "design": {"channel": "4H-SiC", "host": "Si", "guest": "Al", "share": 0.2, "nitrogen": 0}, "what": "one cell of amorphous Si₀.₈Al₀.₂O₁.₉", "formula": "Al8O76Si32", "method": "Quenched from the melt with the learned potential PET-MAD, which also gave the vibrations, and relaxed with its cell in r²SCAN (our DFT code). The gap with vibrations is from one snapshot, so its difference from the gap at rest is noisy. A gap is at Γ. It passes over one filled level for every 20 anions, and up to as many empty ones that are spread over fewer than ten atoms. The optical permittivity is from r²SCAN in VASP.", "check_against_measurements": {"summary": "Barriers for holes were compared with 18 photoemission values from three groups, mostly of simple oxides on GaN. A change of insulator within one group's values was 0.63 eV off, against 1.03 eV for predicting no change, but among the metal oxides alone it was hardly better than predicting no change. Barriers for electrons failed the same check (1.6 eV off, no better than no change), and oxynitrides, the interface's own dipole and the other properties are unchecked.", "properties": {"barrier for holes": {"bar": "missed, with an error in a change of 0.63 eV, where 0.5 was allowed and predicting no change gives 1.03", "least_change_taken_as_resolved": "0.65 eV"}}, "failed": {"barrier for electrons": "an error in a change of 1.63 eV, against a bar of 0.50 and 1.60 for predicting no change"}}, "known_limit": "Against 12 measured cases on GaN and SiC, ten of this method's conduction edges were within about 0.8 eV, as often high as low. MgO's was about 3 eV too low, and that of an oxide of Al and Ti 1.5 eV too high. So a change in the barrier for electrons between insulators was no better than predicting none.", "caveats": ["By our own rule, a cell is partly crystallised if its cations' strongest Bragg peak is over half a perfect crystal's. Glassy ones have 0.15 to 0.4 of it, and some lie between.", "The hybrid's gaps of these glasses can miss those of real films by about 2 eV either way. Silica's is 9.9 eV against a measured 8.9 (Afanas'ev and Stesmans, 2000), and MgO's barriers on GaN are 2.3 eV for holes and 0.1 for electrons, against a measured 1.2 and 2.8 (Supardan and colleagues, 2019)."], "quench_ps": 13.8, "partly_crystallised": false, "density_g_cm3": 2.165, "optical_permittivity_zz": 2.111, "gap_ev": {"r2scan": 5.516, "hse06": 6.62, "dielectric_dependent_pbe0": 9.702, "dielectric_dependent_pbe0_with_vibrations": 9.284}, "cations": {"Al": {"anions_around": 3.875, "median_bond_angstrom": 1.728}, "Si": {"anions_around": 4.0, "median_bond_angstrom": 1.617}}, "largest_force_left_ev_angstrom": 0.042, "structure_from_learned_potential": {"lattice_angstrom": [[12.109, 0.0, 0.0], [0.0, 12.109, 0.0], [0.0, 0.0, 12.109]], "sites_fractional": [["O", 0.7412, 0.9471, 0.011], ["O", 0.3558, 0.1356, 0.7414], ["O", 0.4988, 0.0636, 0.31], ["O", 0.0194, 0.7446, 0.4572], ["O", 0.6359, 0.6616, 0.2543], ["O", 0.6447, 0.3646, 0.5514], ["O", 0.9564, 0.621, 0.7896], ["Si", 0.0342, 0.526, 0.741], ["O", 0.4619, 0.3647, 0.3059], ["O", 0.6036, 0.8661, 0.537], ["O", 0.5416, 0.4822, 0.7006], ["O", 0.4513, 0.124, 0.5356], ["O", 0.3601, 0.5941, 0.6604], ["O", 0.5549, 0.8866, 0.1996], ["Si", 0.4616, 0.7146, 0.9452], ["O", 0.356, 0.6623, 0.0106], ["Si", 0.1391, 0.6902, 0.4656], ["Si", 0.8578, 0.6539, 0.8766], ["O", 0.0273, 0.1592, 0.1025], ["O", 0.8572, 0.787, 0.9019], ["O", 0.2263, 0.9272, 0.0271], ["Si", 0.3823, 0.4146, 0.402], ["Si", 0.5143, 0.1778, 0.0313], ["Si", 0.8777, 0.6414, 0.1199], ["Si", 0.7347, 0.8728, 0.5792], ["O", 0.1271, 0.557, 0.4694], ["Si", 0.4714, 0.9878, 0.2037], ["O", 0.1465, 0.1514, 0.4559], ["O", 0.7489, 0.9991, 0.6167], ["Al", 0.9875, 0.8416, 0.18], ["Si", 0.0987, 0.3035, 0.8115], ["Si", 0.3435, 0.8514, 0.7838], ["O", 0.8262, 0.8525, 0.4842], ["O", 0.0542, 0.2628, 0.6935], ["O", 0.8128, 0.7604, 0.1126], ["O", 0.1776, 0.0541, 0.2066], ["Al", 0.544, 0.117, 0.4293], ["O", 0.1512, 0.5763, 0.7065], ["O", 0.8923, 0.5963, 0.9953], ["O", 0.4395, 0.2184, 0.9252], ["Si", 0.7251, 0.257, 0.5458], ["O", 0.9429, 0.1459, 0.5254], ["Al", 0.5558, 0.7469, 0.1749], ["O", 0.0598, 0.4309, 0.8286], ["O", 0.9179, 0.5087, 0.4226], ["Al", 0.3672, 0.6794, 0.3631], ["O", 0.0342, 0.2405, 0.9084], ["O", 0.9945, 0.0983, 0.3139], ["O", 0.7569, 0.5638, 0.5876], ["Si", 0.3244, 0.1975, 0.8572], ["Si", 0.9965, 0.1333, 0.9752], ["Si", 0.0796, 0.144, 0.221], ["Al", 0.9705, 0.2746, 0.5793], ["O", 0.9301, 0.8698, 0.3024], ["O", 0.3476, 0.9287, 0.212], ["O", 0.8383, 0.3305, 0.5275], ["O", 0.5003, 0.2759, 0.6853], ["Si", 0.4794, 0.5964, 0.7184], ["O", 0.1396, 0.8398, 0.1941], ["O", 0.2347, 0.2944, 0.827], ["Si", 0.0261, 0.0846, 0.4453], ["Si", 0.529, 0.3827, 0.6138], ["O", 0.2537, 0.947, 0.8122], ["O", 0.513, 0.2824, 0.1138], ["O", 0.0005, 0.6865, 0.1748], ["O", 0.4141, 0.8559, 0.6665], ["Si", 0.4967, 0.795, 0.5751], ["Al", 0.717, 0.6517, 0.6857], ["O", 0.2575, 0.1183, 0.9403], ["O", 0.2128, 0.7122, 0.3527], ["O", 0.8163, 0.555, 0.1964], ["O", 0.5541, 0.6882, 0.6484], ["O", 0.753, 0.7884, 0.6765], ["Si", 0.4645, 0.1485, 0.6656], ["O", 0.2732, 0.3362, 0.4121], ["Al", 0.1444, 0.6928, 0.218], ["O", 0.9903, 0.4704, 0.6242], ["Si", 0.2458, 0.6606, 0.6787], ["O", 0.619, 0.4587, 0.174], ["O", 0.3544, 0.5402, 0.3799], ["Si", 0.697, 0.0802, 0.7068], ["O", 0.9504, 0.9085, 0.0622], ["O", 0.7438, 0.6156, 0.8225], ["O", 0.6717, 0.1735, 0.4566], ["O", 0.8639, 0.1242, 0.9787], ["O", 0.4091, 0.4805, 0.1284], ["Si", 0.9475, 0.8567, 0.4311], ["O", 0.5584, 0.725, 0.0325], ["O", 0.6409, 0.1465, 0.9944], ["Si", 0.1966, 0.0023, 0.9207], ["O", 0.2639, 0.744, 0.7786], ["Si", 0.2271, 0.941, 0.1592], ["O", 0.4134, 0.6877, 0.22], ["O", 0.7365, 0.2024, 0.6673], ["O", 0.743, 0.0515, 0.8254], ["O", 0.2233, 0.594, 0.1602], ["O", 0.0654, 0.0304, 0.918], ["Si", 0.8372, 0.8544, 0.0154], ["Si", 0.6922, 0.5416, 0.2522], ["Si", 0.0221, 0.48, 0.4924], ["Si", 0.1593, 0.2733, 0.4007], ["O", 0.4315, 0.7533, 0.4675], ["Al", 0.7867, 0.4786, 0.4814], ["O", 0.0289, 0.9549, 0.4754], ["O", 0.4378, 0.405, 0.5221], ["O", 0.7008, 0.4829, 0.3688], ["O", 0.4284, 0.8318, 0.8857], ["O", 0.063, 0.3473, 0.4718], ["O", 0.5636, 0.0714, 0.7122], ["Si", 0.3515, 0.6006, 0.1285], ["Si", 0.502, 0.3968, 0.1804], ["O", 0.4668, 0.0691, 0.095], ["O", 0.128, 0.2602, 0.2709], ["Si", 0.7443, 0.0701, 0.9564], ["O", 0.2129, 0.7293, 0.5681], ["O", 0.4849, 0.6279, 0.8454]]}, "structure_after_r2scan": {"lattice_angstrom": [[11.885, 0.163, -0.037], [0.163, 12.427, -0.101], [-0.037, -0.101, 12.106]], "sites_fractional": [["O", 0.74, 0.9479, 0.0043], ["O", 0.3517, 0.1414, 0.7411], ["O", 0.4996, 0.0607, 0.3131], ["O", 0.0175, 0.7504, 0.4506], ["O", 0.6331, 0.6616, 0.2585], ["O", 0.6415, 0.3607, 0.5528], ["O", 0.9595, 0.621, 0.7911], ["Si", 0.0381, 0.5243, 0.7446], ["O", 0.4698, 0.3659, 0.3071], ["O", 0.6013, 0.8576, 0.5389], ["O", 0.5413, 0.4807, 0.7021], ["O", 0.4485, 0.1379, 0.5331], ["O", 0.364, 0.6017, 0.6604], ["O", 0.5579, 0.8863, 0.1985], ["Si", 0.4625, 0.7117, 0.9481], ["O", 0.3574, 0.6584, 0.0115], ["Si", 0.1354, 0.688, 0.4655], ["Si", 0.8582, 0.6559, 0.8766], ["O", 0.0258, 0.1607, 0.1007], ["O", 0.8572, 0.7859, 0.8999], ["O", 0.2239, 0.9297, 0.0249], ["Si", 0.3832, 0.4133, 0.4008], ["Si", 0.5137, 0.1782, 0.0359], ["Si", 0.8761, 0.6479, 0.1208], ["Si", 0.7353, 0.8705, 0.5751], ["O", 0.1248, 0.5582, 0.468], ["Si", 0.4742, 0.9887, 0.204], ["O", 0.1494, 0.1519, 0.4524], ["O", 0.744, 0.9944, 0.6134], ["Al", 0.9905, 0.8425, 0.1762], ["Si", 0.0936, 0.3048, 0.8157], ["Si", 0.341, 0.8464, 0.7865], ["O", 0.824, 0.8588, 0.475], ["O", 0.0551, 0.2661, 0.6947], ["O", 0.8096, 0.7654, 0.1103], ["O", 0.168, 0.0457, 0.2089], ["Al", 0.5432, 0.1235, 0.4278], ["O", 0.1598, 0.5691, 0.7171], ["O", 0.891, 0.6014, 0.9961], ["O", 0.4354, 0.2174, 0.9314], ["Si", 0.7262, 0.2561, 0.5444], ["O", 0.9457, 0.1485, 0.5282], ["Al", 0.5551, 0.7486, 0.1784], ["O", 0.0544, 0.4304, 0.8323], ["O", 0.9178, 0.5016, 0.4237], ["Al", 0.3689, 0.6715, 0.3645], ["O", 0.0255, 0.2419, 0.9075], ["O", 0.9877, 0.1051, 0.3147], ["O", 0.7585, 0.5579, 0.5912], ["Si", 0.3209, 0.1966, 0.8609], ["Si", 0.9937, 0.1364, 0.9732], ["Si", 0.0746, 0.1423, 0.2208], ["Al", 0.974, 0.2752, 0.578], ["O", 0.933, 0.8789, 0.2967], ["O", 0.3498, 0.9318, 0.2087], ["O", 0.8387, 0.3299, 0.5284], ["O", 0.495, 0.281, 0.6898], ["Si", 0.4848, 0.5965, 0.7202], ["O", 0.1456, 0.8355, 0.1905], ["O", 0.2304, 0.2944, 0.8371], ["Si", 0.0269, 0.0871, 0.4436], ["Si", 0.525, 0.3822, 0.6168], ["O", 0.2545, 0.9467, 0.8108], ["O", 0.5188, 0.2837, 0.1156], ["O", 0.0004, 0.6917, 0.1755], ["O", 0.413, 0.8466, 0.67], ["Si", 0.4971, 0.7868, 0.5779], ["Al", 0.7222, 0.6548, 0.6816], ["O", 0.2565, 0.1154, 0.9392], ["O", 0.2132, 0.7081, 0.3553], ["O", 0.8181, 0.5638, 0.1979], ["O", 0.5608, 0.6845, 0.6514], ["O", 0.7648, 0.7847, 0.6663], ["Si", 0.4605, 0.1575, 0.6647], ["O", 0.2755, 0.3342, 0.4032], ["Al", 0.1468, 0.6935, 0.2184], ["O", 0.9969, 0.4723, 0.6254], ["Si", 0.2433, 0.6596, 0.684], ["O", 0.6251, 0.4594, 0.1751], ["O", 0.3548, 0.5362, 0.3779], ["Si", 0.697, 0.0804, 0.7019], ["O", 0.9524, 0.9043, 0.0574], ["O", 0.7427, 0.6226, 0.82], ["O", 0.6733, 0.1767, 0.452], ["O", 0.8603, 0.123, 0.9784], ["O", 0.4131, 0.4804, 0.13], ["Si", 0.9483, 0.864, 0.4252], ["O", 0.5603, 0.723, 0.0367], ["O", 0.6387, 0.1437, 0.9921], ["Si", 0.1959, 0.0032, 0.9189], ["O", 0.2577, 0.7452, 0.7823], ["Si", 0.226, 0.9388, 0.1575], ["O", 0.4123, 0.686, 0.2214], ["O", 0.7386, 0.1974, 0.6624], ["O", 0.744, 0.0508, 0.8204], ["O", 0.2233, 0.5926, 0.1598], ["O", 0.0624, 0.0343, 0.9142], ["Si", 0.8363, 0.8544, 0.0126], ["Si", 0.6936, 0.5445, 0.2544], ["Si", 0.0256, 0.4777, 0.4936], ["Si", 0.1618, 0.2702, 0.3976], ["O", 0.4312, 0.7427, 0.4712], ["Al", 0.7863, 0.4748, 0.4835], ["O", 0.0295, 0.9598, 0.4709], ["O", 0.4313, 0.4047, 0.5249], ["O", 0.7002, 0.4871, 0.3703], ["O", 0.426, 0.8259, 0.89], ["O", 0.0676, 0.3462, 0.4733], ["O", 0.5612, 0.0786, 0.7082], ["Si", 0.3535, 0.5986, 0.1288], ["Si", 0.5083, 0.3973, 0.1816], ["O", 0.4689, 0.0735, 0.1006], ["O", 0.1273, 0.2543, 0.2688], ["Si", 0.7428, 0.0676, 0.9518], ["O", 0.2019, 0.7237, 0.5747], ["O", 0.4895, 0.6278, 0.8472]]}, "run_times": ["r²SCAN and HSE06 on the channel's crystal in our DFT code (8 atoms): 8 s on 16 vCPUs (Intel Xeon).", "melt, quench and vibrations of the glass with PET-MAD, 6 runs (116 atoms): 2,184 to 2,346 s each on 4 vCPUs (AMD EPYC).", "r²SCAN relaxation of the glass in our DFT code, 6 runs (116 atoms): 107 to 225 s each on 16 vCPUs (AMD EPYC, Intel Xeon).", "levels of the glass in our DFT code, once with HSE06 and twice with dielectric-dependent PBE0, 6 runs (116 atoms): 189 to 423 s each on 16 vCPUs (AMD EPYC).", "melt and quench of the insulator on the channel with PET-MAD, 10 runs (296 atoms): 712 to 4,034 s each on 16 vCPUs (AMD EPYC, Intel Xeon).", "r²SCAN relaxation of the stack in our DFT code, 10 runs (392 atoms): 170 to 347 s each on 16 vCPUs (AMD EPYC, Intel Xeon)."]}